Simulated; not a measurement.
{"formula": "TmWO4Br", "space_group": "P-1", "property": "band gap under pressure", "method": {"name": "r²SCAN, from cells of slightly less and more volume with the shape and atoms relaxed, at 0 K", "program": "our DFT code", "known_error": "In our tests of r²SCAN on nine mostly stiff crystals without moments, the gap's dE/d ln V was on average 1.0 eV from the measured one and its dE/dP 7 meV per GPa, though a soft crystal's error per GPa can be many times that; none of those tests used our PAW files with 4f in the core."}, "notes": ["With 4f held in the core, the band edges are those of the other electrons, and the real crystal may have a 4f level between them.", "The slopes leave out spin–orbit coupling, which can change them.", "The remaining notes are on the crystal's structure and ground state.", "Tm is calculated as trivalent, with its 4f electrons held in the core, so their moment and levels are left out. Its PAW file is pslibrary's, regenerated with an added f projector that was set by agreement with VASP.", "Tm's empty 4f level may really lie below the conduction band, and narrow the gap.", "The gap in r²SCAN is usually too narrow, unless a real 4f level lies inside it.", "The ground state's values with spin–orbit coupling are our DFT code's without it, plus the changes that VASP finds in r²SCAN, since our DFT code can't add it with our PAW files that hold 4f electrons in the core."], "caution": "Some of these results are doubtful; see the notes after them.", "structure": {"cell": {"a": 6.906, "b": 7.16, "c": 10.757, "alpha": 102.12, "beta": 108.46, "gamma": 95.4}, "sites": [["Tm", "2i", 0.1238, 0.3341, 0.2353], ["Tm", "2i", 0.1701, 0.0971, 0.7315], ["W", "2i", 0.2233, 0.817, 0.1331], ["W", "2i", 0.2675, 0.5831, 0.6254], ["O", "2i", 0.09, 0.0092, 0.1869], ["O", "2i", 0.1535, 0.6241, 0.1986], ["O", "2i", 0.1487, 0.7373, 0.9557], ["O", "2i", 0.1579, 0.7776, 0.7049], ["O", "2i", 0.1599, 0.4992, 0.4456], ["O", "2i", 0.23, 0.3882, 0.697], ["O", "2i", 0.464, 0.3479, 0.333], ["O", "2i", 0.506, 0.1064, 0.7967], ["Br", "2i", 0.2348, 0.9844, 0.4788], ["Br", "2i", 0.313, 0.2759, 0.016]], "relaxed_in": "r²SCAN", "starting_structure": "a calculated one from the Materials Project"}, "values": {"gap_slope_with_pressure_meV_per_GPa": -11.8, "gap_slope_with_log_volume_eV": 0.75, "least_direct_gap_slope_with_log_volume_eV": 1.36, "hydrostatic_bulk_modulus_GPa": 63.2}, "ground_state": {"method": "r²SCAN", "program": "our DFT code", "energy_above_hull_meV_per_atom": 0, "band_gap_eV": 2.91, "band_gap_with_spin_orbit_eV": 2.84, "magnetic_order_without_4f_moments": "none"}, "notes_on_the_results": {"notes": ["With 2% less and more volume (steps of 0.02 in ln V), and the shape and atoms relaxed, the pressure changes by +1.27 and −1.26 GPa, which is a bulk modulus of 63.2 GPa. Each 1% of volume changes a by 0.39%, b by 0.31% and c by 0.36%, and the angles too.", "The r²SCAN gap changes by −16 meV when squeezed and by +14 meV when stretched, so dE/d ln V is 0.75 eV and dE/dP is −11.8 meV per GPa.", "The least direct gap changes by −27 meV when squeezed and by +27 meV when stretched, so its dE/d ln V is 1.36 eV and its dE/dP is −21.5 meV per GPa.", "A slope of under 1 eV in the volume is within the method's error, so even its sign is unsure."]}, "run_times": {"this_property": ["Our DFT code, r²SCAN relaxation in a fixed cell, 11 runs (28 atoms, 84 k-points): from 33 s (4 steps) to 3.6 min (6 steps) on 16 vCPUs, summing to 17 min.", "Our DFT code, r²SCAN single point with band energies, 3 runs (28 atoms, 24 k-points, bands at 54 k-points): 20 to 61 s each on 16 vCPUs (Intel Xeon), summing to 1.7 min.", "Together these used 5.0 vCPU-hours."]}}